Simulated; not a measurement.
{"title": "HCl splitting its H–Cl bond, from starts over Sr and O, on bare tetragonal SrTiO₃(001), SrO-ended", "sort": "an etchant's dissociation", "process": "chemical etching, by neutral molecules or atoms in a vacuum, with no ions, light or solvent", "equation": "the surface + HCl(g) → Cl (on 2 Sr) + H (on 1 O)", "notation": "A star marks an atom that is bound to the rest of the solid, a dot a dangling bond, and (g) one molecule or atom in the gas.", "surface": "bare tetragonal SrTiO₃(001), SrO-ended.", "molecules": ["HCl, hydrogen chloride"], "series": [{"series": "A molecule parts over two of the surface's atoms (the proton's relay: none; the surface: bare tetragonal SrTiO₃(001), SrO-ended; the atoms to which its halves are drawn: Sr and O)", "what_changes": "the etchant", "here": "HCl"}, {"series": "A molecule parts over two of the surface's atoms (the etchant: HCl; the proton's relay: none; the atoms to which its halves are drawn: a cation and O)", "what_changes": "the surface and its site", "here": "bare tetragonal SrTiO₃(001), SrO-ended; Sr and O"}], "method": {"slab": "The slab was cut from the bulk crystal, with 5 planes, of which the lowest 2 are held. Its back is bare and relaxed. For this record DFT relaxed all but the 40 held atoms of the slab's 96 (Sr₂₄Ti₁₆O₅₆), in a periodic cell of 11.00 by 11.00 Å at 90° (1.21 nm²) that is 25 Å high.", "dft": "Plane-wave PAW DFT, with a cutoff of 540 eV (around which the plane waves fade out), a 2×2 mesh of k-points shifted from Γ by 0.5 and 0.5 of a step, Gaussian smearing of 0.01 eV and a dipole correction. Each gas is one molecule in a box, at the same cutoff. Structures were converged on r²SCAN+rVV10's own forces, to 0.03 eV/Å unless a doubt says otherwise, by our optimiser, in which a learned potential only chooses the next point. Each energy is then a single point with a search for lower electronic states, magnetic ones included. The values in HSE06-D3(BJ), rev-vdW-DF2, RPBE and ωB97M-V are such single points on r²SCAN+rVV10's structures, and not those methods' own minima or saddles. RPBE has no dispersion term, so can put a state that dispersion binds, as it does a large adsorbed molecule, far too high.", "search": "Paths were searched with the potential PET-MAD (PET-MAD-S 1.6, learned from r²SCAN without spin), with D3(BJ) added. From 4 choices of reacting atoms it relaxed 80 poses with the bonds half made, tried to climb from 5 of them to saddles, and drove the bonds from 10 other starts, and found 10 paths, repeats included. One of the lowest paths was then tried in DFT. A lower path, or another reaction altogether, may exist. Any barrier between the gas and the path's start wasn't searched for in DFT. Beside those counts, a second search from 25 new starts, with another learned potential, offered DFT no further path.", "zero_point_terms": "They are harmonic, from the vibrations of 8 atoms at and around the reacting bonds, with all the others held."}, "known_errors": ["This sort of step hasn't been checked against measurements. Where 17 saddles from the same search were set against experiments, mostly for small molecules on silicon and metals, r²SCAN+rVV10's energy from the gas was off by 0.38 eV on average (70% of their mean size), and too low in 16.", "In a random 44 steps with a whole barrier, a harder search from another seed moved that by a mean 0.04 eV (3%), and lowered no highest saddle by over 0.05 eV, but in two it found only a barrier 0.3 or 0.5 eV (5 or 48%) higher. Of eight with a partial or stray path, it lowered one by 1.05 eV (75% of those barriers' mean). Of 11 with no barrier, it gave a saddle in one. ", "Energies are electronic ones, extrapolated to no smearing, with no zero-point, thermal or entropy terms and no spin–orbit coupling. They hold for this slab and coverage, and the slab's size wasn't varied for this case."], "doubts": ["This slab is the plain cut of the crystal's low-temperature form, and leaves out any reconstruction of the real face."], "reacting_bonds": {"mechanism_searched": "The molecule's Cl is drawn towards Sr, but may end elsewhere. Its H is drawn towards O, but may end elsewhere.", "site_and_mechanism": "over two bonded atoms", "bonds_to_break": ["Cl97–H98"], "pairs_that_the_search_drew_together": ["Sr81–Cl97", "O94–H98"]}, "outcome": "No barrier was found along this path. DFT followed it downhill to the reacted state. It starts 0.29 eV below the reactants apart, with the gas's nearest atom 2.6 Å from one of the surface's.", "values": [{"quantity": "barrier from the path's start to its end", "definition": "No saddle was found, in r²SCAN+rVV10. The other methods didn't test that.", "eV": {"r²SCAN+rVV10": 0.0}}, {"quantity": "reaction energy", "definition": "The energy of the path's end less that of the reactants apart. It's negative where the step releases energy. The product is the minimum in which this path ends, and may not be the lowest.", "eV": {"r²SCAN+rVV10": -2.7, "HSE06-D3(BJ)": -2.83, "rev-vdW-DF2": -2.48, "RPBE": -2.27, "ωB97M-V": -2.73}, "agreement": "The slab's 4 methods with dispersion agree on the sign, and span 0.35 eV, or 13% of r²SCAN+rVV10's value. RPBE, without dispersion, has the same sign as r²SCAN+rVV10.", "zero_point_term_to_add_eV": {"r²SCAN+rVV10": 0.15}}], "notes": ["A separate search over sites and conformers found no product of this equation alone that lies more than 0.05 eV below this path's."], "states": {"about": "All of these are r²SCAN+rVV10's, unless a key names another method. An atom's number is its place in the cell, and a bonded neighbour is any atom within about 1.3 times the sum of the covalent radii, which at a saddle can be a mere contact. Energies count from the surface before the step, with any arriving gas far away. Stiff vibrations are the harmonic ones above 1300 cm⁻¹, of the atoms around the reacting bonds alone. A slab's gap and edges are those of the whole thin slab at its k-points, surface states and underside included, so they aren't the material's own. Those points omit Γ, so they can overstate even the slab's gap, and serve only to compare states. Where a molecule has no bound empty level, its LUMO is a state of its box. The dipole is the whole cell's, and is positive where its positive end is on top.", "in_order": [{"state": "the surface before the step", "is": "a minimum", "bonded_neighbours_Å": {"Sr81": "8 O at 2.56 to 2.76", "O94": "Ti62 1.92, Sr88 2.75, Sr82 2.76, Sr81 2.76, Sr86 2.76"}, "bader_charges_e": {"Sr81": 1.61, "O94": -1.39}, "gap_eV": {"r²SCAN+rVV10": 2.74, "HSE06-D3(BJ)": 3.88}, "band_edges_from_the_vacuum_eV": {"r²SCAN+rVV10": {"highest_filled": -4.13, "lowest_empty": -1.4}, "HSE06-D3(BJ)": {"highest_filled": -4.77, "lowest_empty": -0.89}}, "dipole_e_Å": 0.0}, {"state": "the arriving gas", "is": "a molecule of HCl", "lengths_Å": {"Cl97–H98": 1.28}, "stiff_vibrations_per_cm": [2974], "bonded_neighbours_Å": {"Cl97": "H98 1.28", "H98": "Cl97 1.28"}, "bader_charges_e": {"Cl97": -0.29, "H98": 0.29}, "homo_lumo_gap_eV": {"r²SCAN+rVV10": 7.77, "HSE06-D3(BJ)": 8.29}}, {"state": "the path's start", "is": "no minimum, but the point from which DFT's free relaxation began, as the potential's search placed it", "energy_eV": -0.29, "lengths_Å": {"Cl97–H98": 1.29, "Sr81–Cl97": 4.54, "O94–H98": 2.62}}, {"state": "the path's end", "is": "a minimum", "energy_eV": -2.7, "lengths_Å": {"Cl97–H98": 2.06, "Sr81–Cl97": 3.02, "O94–H98": 0.98}, "stiff_vibrations_per_cm": [3459], "bonded_neighbours_Å": {"Sr81": "O69 2.58, O66 2.62, O74 2.65, O93 2.67, O77 2.78, O91 2.80, O89 2.93, Cl97 3.02", "O94": "H98 0.98, Ti62 2.24, Sr88 2.54, Sr82 2.54", "Cl97": "Sr86 3.02, Sr81 3.02", "H98": "O94 0.98"}, "bader_charges_e": {"Sr81": 1.62, "O94": -1.4, "Cl97": -0.83, "H98": 0.57, "sum over the atoms from the gas": -0.26}, "gap_eV": {"r²SCAN+rVV10": 2.73, "HSE06-D3(BJ)": 3.87}, "dipole_e_Å": -0.74, "other_bonds_since_the_reactants": "Sr86–Cl97 formed"}]}, "structures": {"about": "Positions in Å of the reacting groups and the atoms that hold them, with the vacuum along +z. The minima and saddles are r²SCAN+rVV10's. The slab is periodic in its plane, so two bonded atoms may be printed a cell apart.", "the path's start": "Ti62 2.75 8.26 11.93; Sr81 2.75 11.02 13.66; Sr82 2.75 5.51 13.66; Sr86 -0.02 8.26 13.66; Sr88 5.51 8.26 13.66; O94 2.75 8.27 13.90; Cl97 2.64 9.02 17.74; H98 2.70 8.66 16.50", "the path's end": "Ti62 2.75 8.25 11.82; Sr81 2.73 11.08 13.78; Sr82 2.78 5.44 13.67; Sr86 -0.10 8.25 13.79; Sr88 5.56 8.21 13.67; O94 3.06 7.95 14.02; Cl97 1.46 9.53 16.03; H98 2.62 8.37 14.78"}, "run_times": ["search for the step's paths with the learned potential PET-MAD and D3(BJ) (98 atoms): 365 s on 16 vCPUs (AMD EPYC).", "starts for a second search with the learned potential PET-MAD and D3(BJ) (98 atoms): 310 s on 8 vCPUs (Intel Xeon).", "searches for saddles and their ends with a learned potential, and not DFT (98 atoms): 3 s on one shared H100.", "r²SCAN+rVV10 relaxation, with the learned potential PET-MAD choosing the steps, 2 runs (96 to 98 atoms): 78 to 255 s each on 16 vCPUs (Intel Xeon, Intel Xeon 6975P-C).", "r²SCAN+rVV10 single point, with a search for lower electronic states, 4 runs (96 to 98 atoms): 186 to 459 s each on 16 vCPUs (AMD EPYC, Intel Xeon).", "r²SCAN+rVV10 relaxation of a molecule in the DFT code, with the learned potential PET-MAD choosing the steps (2 atoms): 11 s on 8 vCPUs (AMD EPYC).", "r²SCAN+rVV10 single point of a molecule in the DFT code, with a search for lower electronic states (2 atoms): 15 s on 8 vCPUs (AMD EPYC).", "r²SCAN+rVV10 search for saddles and their ends in the DFT code, with the learned potential PET-MAD choosing the steps (98 atoms): 313 s on 16 vCPUs (AMD EPYC).", "search for the lowest product with the learned potential PET-MAD and D3(BJ) (98 atoms): 180 s on 16 vCPUs (Intel Xeon).", "rev-vdW-DF2 single point of a molecule in the DFT code, with a search for lower electronic states (2 atoms): 12 s on 8 vCPUs (AMD EPYC).", "RPBE single point of a molecule in the DFT code, with a search for lower electronic states (2 atoms): 6 s on 8 vCPUs (AMD EPYC).", "HSE06-D3(BJ) single point of a molecule in the DFT code, with a search for lower electronic states (2 atoms): 14 s on 8 vCPUs (AMD EPYC).", "ωB97M-V single point of a molecule in the DFT code, with a search for lower electronic states (2 atoms): 33 s on 8 vCPUs (AMD EPYC).", "rev-vdW-DF2 single point, with a search for lower electronic states, 2 runs (96 to 98 atoms): 92 to 146 s each on 16 vCPUs (AMD EPYC).", "RPBE single point, with a search for lower electronic states, 2 runs (96 to 98 atoms): 85 to 101 s each on 16 vCPUs (AMD EPYC).", "HSE06-D3(BJ) single point, with a search for lower electronic states, 2 runs (96 to 98 atoms): 820 to 1,663 s each on 16 vCPUs (AMD EPYC, Intel Xeon).", "a run of the DFT code that needed more memory, 2 runs (96 to 98 atoms): 5,111 to 5,621 s each on 16 vCPUs (Intel Xeon).", "ωB97M-V single point, with a search for lower electronic states, 2 runs (96 to 98 atoms): 85 to 103 s each on one H100.", "r²SCAN+rVV10 force constants by finite differences in the DFT code, 2 runs (96 to 98 atoms): 1,365 to 2,364 s each on 16 vCPUs (Intel Xeon).", "r²SCAN+rVV10 force constants by finite differences in the DFT code (2 atoms): 27 s on 8 vCPUs (AMD EPYC)."]}